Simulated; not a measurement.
{"formula": "Mg2VO3", "space_group": "P-3m1", "property": "dielectric response", "method": {"name": "PBEsol+U (U = 2.4 eV on V) perturbation theory, at 0 K, in its magnetic order and averaged over that order's domains", "program": "dft", "known_error": "In our tests of PBEsol on magnetic insulators, nearly all with a U, the electronic permittivity was typically 17% above the measured one (17 crystals, whose mean errors ran from 5 to 40%), and the static one typically 15% off, mostly too high, and at worst by about 43% (19, many measured at room temperature)."}, "notes": ["The indices and the reflectance, at normal incidence, hold well below the gap and above the vibrations, and the polarisability is by Clausius and Mossotti's relation. A single permittivity is a mean over directions, and the single index and the reflectance follow from the mean electronic permittivity. The principal indices are listed lowest first, and the birefringence is their spread.", "Tensors have x along a and y in the plane of a and b, and a Born tensor is that of the atom at its site's listed position, with a row for each direction of the field. An element's sites are numbered in the structure's order.", "The listed frequencies are harmonic, at Γ and transverse, with each degenerate set given once. Stability away from Γ wasn't calculated.", "The remaining notes are on the crystal's structure and ground state.", "In our tests on oxides, the gap in r²SCAN with a U missed measured ones by 0.5 eV on average, and was about as often too wide as too narrow.", "r²SCAN+U can choose the wrong magnetic order, or give one to a crystal that really has none."], "caution": "The crystal's structure or ground state is in some doubt; see the notes after the results.", "values": {"static_permittivity": 10.1, "electronic_permittivity": 4.18, "ionic_permittivity": 5.92, "refractive_index": 2.04, "principal_refractive_indices": [1.946, 2.092, 2.092], "birefringence": 0.146, "reflectance_below_the_gap": 0.118, "electronic_polarisability_Å3_per_formula_unit": 7.02, "static_permittivity_tensor": [[10.1, 0, 0], [0, 10.1, 0], [0, 0, 10.1]], "electronic_permittivity_tensor": [[4.37, 0, 0], [0, 4.37, 0], [0, 0, 3.79]], "born_charges_e": [{"site": "Mg", "mean": 2.13, "tensor": [[2.02, 0, 0], [0, 2.02, 0], [0, 0, 2.35]]}, {"site": "V", "mean": 1.71, "tensor": [[1.87, 0, 0], [0, 1.87, 0], [0, 0, 1.37]]}, {"site": "O1", "mean": -2.08, "tensor": [[-1.98, 0, 0], [0, -1.98, 0], [0, 0, -2.26]]}, {"site": "O2", "mean": -1.94, "tensor": [[-1.96, 0, 0], [0, -1.96, 0], [0, 0, -1.9]]}], "infrared_active_frequencies_cm-1": [208, 334, 374, 414, 436, 589], "permittivity_that_each_adds": [0.06, 0.03, 1.29, 2.08, 2.45, 0.01], "other_optical_frequencies_cm-1": [234, 399, 411, 630], "highest_polar_longitudinal_frequency_cm-1": 678}, "structure": {"cell": {"a": 2.983, "c": 7.427}, "sites": [["Mg", "2d", "1/3", "2/3", 0.3367], ["V", "1a", 0, 0, 0], ["O", "1b", 0, 0, 0.5], ["O", "2d", "1/3", "2/3", 0.8229]], "relaxed_in": "r²SCAN+U (U = 1 eV on V)", "starting_structure": "a calculated one from the Open Quantum Materials Database"}, "ground_state": {"method": "r²SCAN+U", "program": "dft", "energy_above_hull_meV_per_atom": 0, "magnetic_order": "antiferromagnetic"}, "notes_on_the_results": {"notes": ["Perturbation theory here doesn't take r²SCAN+U with spin, so the crystal was relaxed again in PBEsol+U, with a U of 2.4 eV on V. These results are for that crystal, and the structure that is given is the one from which it began. The new cell is 0.1% smaller, and its gap on the k-mesh is 1.90 eV.", "Of the 5.92 that the ions add to the mean permittivity, 2.45 comes from the vibration at 436 cm⁻¹ (kinetic energy 73% O and 18% V), 2.08 from that at 414 cm⁻¹ (65% O and 28% Mg) and 1.29 from that at 374 cm⁻¹ (74% O and 25% Mg). The polar vibrations' mean frequency, weighted by what each adds and taken over inverse squares, is 412 cm⁻¹.", "The lowest optical vibration's kinetic energy is 45% V, 34% Mg and 21% O, and the highest one's 59% O and 41% Mg.", "The structure's symmetry forbids piezoelectricity.", "The remaining notes are on the crystal's structure and ground state.", "The lowest calculated mixture of competing phases rests on the fitted energy of V, with which that metal's compounds are usually off by 0.1 eV for each of its atoms, and seldom by over 0.3. Alloys and other metal-rich compounds of V are left out in r²SCAN+U, and one of them might lower the mixture.", "A non-collinear magnetic order, of which none was calculated, is likely to be lower.", "In its magnetic order, a distortion strains the crystal by up to 0.3% and shifts atoms by up to 0.05 Å, which is averaged out in the structure that is given."]}, "run_times": {"this_property": ["PBEsol+U single point (24 atoms, 48 k-points, spin-polarised): 47 s on 4 vCPUs (Intel Xeon).", "PBEsol+U single point (24 atoms, 160 k-points, spin-polarised): 24 s on 16 vCPUs (Intel Xeon).", "PBEsol+U relaxation (24 atoms, 48 k-points, spin-polarised, 5 steps): 20 s on 16 vCPUs (AMD EPYC).", "PBEsol+U single point with band energies, 3 runs (24 atoms, 160 k-points, spin-polarised): from 15 s (bands at 26 k-points) to 35 s (bands at 94 k-points) on 16 vCPUs, summing to 67 s.", "PBEsol+U DFPT Γ-point phonons, permittivity and Born charges with their ground state (24 atoms, 75 k-points, 144-point k-mesh for the field's response in a reduced basis, spin-polarised): 14 min on 16 vCPUs (AMD EPYC).", "Together these used 4.3 vCPU-hours."]}}